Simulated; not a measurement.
{"material": "amorphous SiO₂/largely crystalline HfO₂ with an oxide layer of 75% La and 25% Hg", "family": "dipole layers between amorphous silica and largely crystalline hafnia", "design": {"dopant": "La", "codopant": "Hg", "share": 25}, "added_cations_1e14_per_cm2": {"Hg": 1.81, "La": 5.44}, "method": "Learned potentials made this structure. NEP89 quenched the two films, and PET-MAD relaxed them, and then, with every mass set to 25 u, melted the middle of the stack at 5000 K, held it at 3200 K for 4.5 ps, cooled it to 1400 K in 9 ps and then to 100 K, and relaxed it. r²SCAN at 500 eV (PAW, Γ point, dipole correction) then relaxed it for up to 12 steps, towards 0.12 eV/Å. Atoms tagged 0 stayed where the potentials put them, and those tagged 2 moved as one body. The undoped stacks' and crystalline oxides' values were calculated beforehand in the DFT code, with the same PAW files. A threshold shift is the vacuum step of a blank, which is the same stack with a layer of HfO₂, less this stack's.", "check_against_measurements": "This method missed its check: for six elements, differences between mean shifts were 0.32 V off, where 0.25 was allowed and predicting no change gives 0.44. That supports a large change's direction, and not its size. The other quantities are unchecked. No measured shift was compared for Hg.", "limits": "There is no silicon channel, gate metal or fixed charge, and the layer was put at the interface by hand. The potentials have no explicit long-range electrostatics. PET-MAD's energies favour large dipoles more than r²SCAN's do, so it probably exaggerates differences between layers. The slab's free faces can set its gap. The melt's height is fixed by an assumed volume for each oxide, which the added thickness mostly repeats.", "note": "This is one small glass. Its step scatters from glass to glass by 0.6 to 1.2 V, depending on the layer, so only the mean of many is a prediction. A state's shares are as the DFT code divides it among the atoms, and another division would give other shares.", "zero_of_the_shifts": "The blank only adds HfO₂ to HfO₂, which should shift nothing, yet its vacuum step lies 0.26 ± 0.05 V from that of the stack with no layer, for an unknown cause. So the zero of these shifts is unsure by about that much, and those from the blank were mostly more negative than the measured ones.", "threshold_shift_of_all_cells_V": {"mean": -0.756, "standard_error": 0.068, "cells": 102, "mean_from_the_stack_with_no_layer": -0.483}, "r2SCAN": {"vacuum_step_hafnia_less_silica_eV": 0.512, "slab_gap_eV": 2.756, "highest_filled_state_shares": {"O": 0.95, "Si": 0.0, "Hf": 0.05, "La": 0.0, "Hg": 0.0}, "lowest_empty_state_shares": {"O": 0.47, "Si": 0.0, "Hf": 0.08, "La": 0.01, "Hg": 0.44}, "threshold_shift_V": -2.366, "largest_force_left_eV_per_angstrom": 0.046, "dopants": {"Hg": {"effective_coordination_number": 3.45, "oxygen_bond_angstrom": 2.172, "share_of_its_oxygens_on_Si": 0.25, "share_of_its_oxygens_on_Hf": 0.88}, "La": {"effective_coordination_number": 5.48, "oxygen_bond_angstrom": 2.452, "share_of_its_oxygens_on_Si": 0.52, "share_of_its_oxygens_on_Hf": 0.68}}, "Si_O_Si_bridges": 40, "oxygens_on_one_Si": 15, "O_O_bonds": 0}, "structure_from_the_learned_potentials": {"cell_angstrom": [10.5, 10.5, 29.0], "elements": "O O O O O O O O O O Si O O Si O Si O Si Si Si O O Si O Si Si O O O O O O O O O Si Si Si Si O O O O Si Si Si Si O O O O O O Si O Si Si Si O Si Si O O O Si O O O O O O O Hf O O Hf O O O Hf Hf O Hf O Hf Hf Hf Hf O Hf O O Hf O O O Hf Hf Hf O O O O O O O O O O O O Hf Hf O Hf Hf O O O Hf O O Hf O O O O O Hf O O O O O O Hf O O Hf O O O O Hf O O La La Hg O O O La O O O La O La Hg O La O", "tags": "0000001010011001100101110011100000010111111100110101001010111010101111111112112222111122112121221122222111122212112212111111212121221221221122221111111111111111111", "positions_angstrom": [[5.554, 1.892, 6.052], [6.562, 4.452, 5.544], [10.26, 9.547, 7.49], [0.335, 1.472, 8.608], [4.855, 10.169, 7.417], [3.696, 0.195, 5.076], [0.486, 4.113, 9.584], [0.95, 10.071, 5.163], [9.051, 10.29, 12.14], [6.982, 8.707, 7.518], [5.445, 3.518, 6.346], [4.881, 6.243, 15.199], [4.624, 0.628, 11.715], [2.313, 3.588, 5.98], [0.058, 5.784, 7.755], [3.476, 7.453, 9.466], [6.752, 4.361, 14.583], [0.138, 5.9, 6.141], [1.889, 1.726, 8.212], [6.065, 5.719, 14.174], [4.656, 7.613, 8.322], [2.242, 6.432, 9.086], [1.898, 4.004, 15.374], [8.24, 4.032, 9.535], [2.177, 0.62, 5.536], [10.296, 10.442, 8.818], [10.08, 4.258, 11.917], [0.519, 10.113, 14.162], [9.442, 2.147, 10.891], [8.821, 9.131, 5.459], [3.919, 3.954, 5.888], [5.776, 3.847, 7.936], [0.394, 7.495, 5.791], [2.238, 0.575, 7.145], [6.264, 9.827, 5.276], [6.005, 10.34, 11.187], [7.304, 8.705, 5.904], [2.214, 10.199, 10.33], [0.761, 5.717, 9.2], [10.437, 6.407, 10.437], [8.83, 0.052, 9.454], [7.035, 1.071, 10.933], [6.194, 5.47, 9.984], [5.02, 5.598, 11.111], [7.601, 5.665, 5.986], [6.919, 4.729, 8.74], [8.631, 0.719, 10.935], [7.17, 6.908, 14.513], [7.612, 5.646, 7.609], [4.178, 6.95, 10.83], [9.173, 5.46, 5.54], [2.158, 10.177, 11.938], [2.057, 3.175, 7.528], [10.387, 9.056, 5.947], [0.737, 9.749, 9.898], [5.102, 0.3, 5.932], [10.454, 3.04, 13.189], [5.566, 8.991, 8.282], [3.938, 4.415, 10.944], [1.548, 0.435, 13.255], [9.608, 3.638, 10.329], [7.103, 7.134, 5.449], [1.607, 6.297, 12.499], [1.957, 2.213, 5.114], [0.123, 6.022, 12.036], [1.336, 4.87, 5.63], [3.105, 8.997, 9.76], [9.155, 2.685, 14.021], [5.552, 5.776, 12.624], [9.499, 6.593, 13.006], [2.631, 1.164, 9.612], [5.839, 9.482, 9.822], [5.944, 7.923, 16.054], [2.228, 9.726, 18.856], [8.336, 7.205, 20.298], [1.316, 7.296, 22.392], [9.648, 7.342, 15.981], [8.458, 4.843, 19.68], [8.316, 5.93, 23.867], [10.067, 4.631, 23.496], [4.819, 2.047, 22.395], [4.819, 5.927, 23.864], [10.099, 6.127, 19.806], [7.98, 1.907, 20.298], [1.04, 3.332, 18.518], [8.71, 8.67, 17.556], [6.565, 9.88, 23.494], [6.569, 4.634, 23.494], [2.679, 6.743, 18.214], [3.199, 0.883, 19.682], [6.565, 8.407, 22.102], [3.053, 4.019, 18.578], [1.316, 2.045, 22.396], [1.05, 4.561, 20.149], [1.315, 8.736, 23.917], [8.314, 0.678, 23.871], [4.872, 0.098, 13.872], [0.933, 6.931, 17.006], [10.064, 9.881, 23.495], [3.067, 3.157, 22.11], [10.067, 3.157, 22.108], [8.313, 8.737, 23.914], [4.82, 3.487, 23.921], [1.197, 3.018, 16.461], [3.256, 1.424, 17.755], [4.77, 9.872, 19.83], [4.739, 6.853, 20.075], [4.813, 0.678, 23.866], [10.067, 8.407, 22.104], [3.066, 8.408, 22.104], [4.868, 1.908, 20.255], [8.316, 7.295, 22.389], [2.797, 5.546, 19.857], [2.895, 0.642, 14.186], [4.816, 7.296, 22.39], [3.068, 4.631, 23.497], [1.419, 7.056, 20.368], [1.317, 5.926, 23.865], [7.478, 9.256, 15.888], [6.746, 6.12, 19.566], [0.126, 5.197, 17.915], [3.422, 3.632, 15.154], [6.478, 0.554, 19.759], [7.057, 7.18, 17.747], [8.317, 3.488, 23.921], [1.925, 8.332, 15.953], [10.064, 5.878, 21.909], [9.811, 10.259, 16.93], [8.317, 2.045, 22.396], [6.157, 4.442, 18.642], [1.316, 3.485, 23.924], [3.059, 0.629, 21.91], [4.677, 8.844, 14.664], [3.066, 5.88, 21.91], [10.062, 0.629, 21.911], [3.707, 8.384, 18.934], [4.816, 8.735, 23.918], [6.564, 0.629, 21.91], [7.916, 3.198, 18.693], [1.767, 5.623, 15.676], [1.313, 0.677, 23.869], [6.568, 5.879, 21.907], [6.569, 3.158, 22.107], [3.065, 9.882, 23.495], [6.615, 1.637, 18.012], [6.282, 9.593, 12.586], [2.904, 7.2, 14.196], [8.877, 5.064, 15.267], [9.957, 0.399, 19.633], [4.661, 8.668, 17.32], [9.803, 2.32, 18.412], [7.929, 9.791, 19.062], [4.72, 3.125, 17.055], [1.461, 1.862, 20.093], [5.886, 1.223, 15.027], [0.964, 1.87, 12.707], [1.636, 0.067, 16.504], [10.251, 7.764, 18.493], [8.894, 8.699, 13.821], [4.316, 2.555, 11.32], [8.156, 3.486, 16.709], [8.067, 1.36, 15.847], [0.839, 4.045, 14.09]]}, "structure_after_r2SCAN": {"cell_angstrom": [10.5, 10.5, 29.0], "elements": "O O O O O O O O O O Si O O Si O Si O Si Si Si O O Si O Si Si O O O O O O O O O Si Si Si Si O O O O Si Si Si Si O O O O O O Si O Si Si Si O Si Si O O O Si O O O O O O O Hf O O Hf O O O Hf Hf O Hf O Hf Hf Hf Hf O Hf O O Hf O O O Hf Hf Hf O O O O O O O O O O O O Hf Hf O Hf Hf O O O Hf O O Hf O O O O O Hf O O O O O O Hf O O Hf O O O O Hf O O La La Hg O O O La O O O La O La Hg O La O", "tags": "0000001010011001100101110011100000010111111100110101001010111010101111111112112222111122112121221122222111122212112212111111212121221221221122221111111111111111111", "positions_angstrom": [[5.554, 1.892, 6.052], [6.562, 4.452, 5.544], [10.26, 9.547, 7.49], [0.335, 1.472, 8.608], [4.855, 10.169, 7.417], [3.696, 0.195, 5.076], [0.505, 4.111, 9.541], [0.95, 10.071, 5.163], [9.008, 10.316, 12.022], [6.982, 8.707, 7.518], [5.445, 3.518, 6.346], [4.96, 6.211, 15.207], [4.599, 0.667, 11.629], [2.313, 3.588, 5.98], [0.058, 5.784, 7.755], [3.455, 7.466, 9.435], [6.862, 4.398, 14.343], [0.138, 5.9, 6.141], [1.889, 1.726, 8.212], [6.099, 5.748, 14.096], [4.656, 7.613, 8.322], [2.247, 6.431, 9.034], [1.819, 4.099, 15.215], [8.241, 4.028, 9.476], [2.177, 0.62, 5.536], [10.296, 10.442, 8.818], [10.034, 4.294, 11.825], [0.447, 10.287, 14.064], [9.431, 2.17, 10.824], [8.821, 9.131, 5.459], [3.919, 3.954, 5.888], [5.776, 3.847, 7.936], [0.394, 7.495, 5.791], [2.238, 0.575, 7.145], [6.264, 9.827, 5.276], [5.998, 10.398, 11.137], [7.304, 8.705, 5.904], [2.21, 10.203, 10.313], [0.771, 5.718, 9.186], [10.407, 6.422, 10.369], [8.804, 0.088, 9.371], [7.0, 1.141, 10.826], [6.196, 5.47, 9.986], [4.978, 5.622, 11.073], [7.601, 5.665, 5.986], [6.919, 4.729, 8.74], [8.59, 0.764, 10.847], [7.154, 6.985, 14.36], [7.612, 5.646, 7.609], [4.163, 6.989, 10.794], [9.173, 5.46, 5.54], [2.177, 10.157, 11.915], [2.057, 3.175, 7.528], [10.387, 9.056, 5.947], [0.719, 9.762, 9.911], [5.102, 0.3, 5.932], [10.438, 3.037, 13.046], [5.566, 8.991, 8.282], [3.897, 4.45, 10.835], [1.54, 0.513, 13.167], [9.609, 3.658, 10.272], [7.103, 7.134, 5.449], [1.645, 6.268, 12.338], [1.957, 2.213, 5.114], [0.133, 6.037, 11.965], [1.336, 4.87, 5.63], [3.074, 9.01, 9.688], [9.166, 2.626, 13.876], [5.407, 5.812, 12.608], [9.548, 6.64, 12.946], [2.633, 1.167, 9.598], [5.835, 9.495, 9.801], [5.929, 8.008, 15.914], [2.178, 9.9, 18.654], [8.259, 7.451, 20.087], [1.228, 7.551, 22.196], [9.581, 7.485, 15.826], [8.369, 5.059, 19.538], [8.227, 6.186, 23.672], [9.978, 4.886, 23.301], [4.73, 2.302, 22.2], [4.73, 6.183, 23.669], [10.018, 6.335, 19.618], [7.894, 2.131, 20.112], [0.97, 3.519, 18.357], [8.625, 8.829, 17.437], [6.476, 10.135, 23.298], [6.48, 4.89, 23.299], [2.62, 6.948, 18.021], [3.103, 1.064, 19.519], [6.476, 8.662, 21.907], [2.96, 4.249, 18.387], [1.227, 2.3, 22.201], [0.966, 4.779, 19.962], [1.226, 8.991, 23.722], [8.226, 0.933, 23.676], [4.825, 0.116, 13.777], [0.882, 7.11, 16.83], [9.976, 10.137, 23.3], [2.978, 3.412, 21.915], [9.978, 3.412, 21.913], [8.224, 8.992, 23.719], [4.731, 3.742, 23.726], [1.102, 3.132, 16.292], [3.104, 1.655, 17.603], [4.703, 10.079, 19.641], [4.661, 7.082, 19.892], [4.724, 0.933, 23.671], [9.978, 8.662, 21.909], [2.978, 8.664, 21.909], [4.763, 2.133, 20.04], [8.227, 7.55, 22.194], [2.709, 5.772, 19.683], [2.87, 0.739, 14.102], [4.727, 7.551, 22.195], [2.979, 4.886, 23.302], [1.336, 7.275, 20.17], [1.228, 6.182, 23.67], [7.431, 9.357, 15.718], [6.669, 6.319, 19.43], [0.027, 5.376, 17.731], [3.351, 3.801, 14.972], [6.38, 0.788, 19.584], [6.995, 7.345, 17.598], [8.228, 3.743, 23.726], [1.881, 8.424, 15.698], [9.975, 6.134, 21.714], [9.717, 10.413, 16.762], [8.228, 2.3, 22.201], [6.083, 4.66, 18.476], [1.227, 3.74, 23.729], [2.97, 0.884, 21.715], [4.634, 8.813, 14.464], [2.978, 6.135, 21.715], [9.973, 0.884, 21.716], [3.682, 8.587, 18.716], [4.727, 8.991, 23.722], [6.475, 0.885, 21.715], [7.849, 3.427, 18.528], [1.61, 5.708, 15.52], [1.224, 0.932, 23.674], [6.479, 6.135, 21.712], [6.48, 3.413, 21.912], [2.976, 10.138, 23.3], [6.528, 1.878, 17.839], [6.295, 9.664, 12.524], [2.958, 7.115, 14.088], [8.961, 5.183, 15.136], [9.837, 0.608, 19.473], [4.626, 8.871, 17.1], [9.728, 2.498, 18.247], [7.797, 10.013, 18.846], [4.636, 3.335, 16.963], [1.393, 2.091, 19.93], [5.811, 1.257, 14.907], [1.005, 1.929, 12.518], [1.555, 0.206, 16.367], [10.211, 7.964, 18.305], [8.89, 8.774, 13.765], [4.274, 2.599, 11.265], [8.119, 3.674, 16.558], [7.99, 1.509, 15.742], [0.794, 4.092, 13.913]]}, "run_times": ["melt and quench of 2 cells with the learned potential PET-MAD, 64 runs (163 atoms): 2,840 to 6,545 s each on 4 vCPUs (AMD EPYC, Intel Xeon).", "r²SCAN relaxation, 112 runs (163 atoms): 130 to 1,193 s each on 16 vCPUs (AMD EPYC, Intel Xeon).", "HSE06 single point, 4 runs (163 atoms): 837 to 1,008 s each on 16 vCPUs (Intel Xeon)."]}